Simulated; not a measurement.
{"formula": "CoP", "space_group": "Pnma", "property": "the elastic constants, and the bulk, shear and Young's moduli, in a hybrid", "method": {"name": "small strains in a hybrid, starting from the crystal as relaxed in B3LYP", "program": "dft", "run_in": "B3LYP", "in_general": "The crystal is strained slightly along each independent direction, in the hybrid that relaxed it and its own magnetic order. Each cell's atoms are relaxed on a coarse k-mesh, and r²SCAN's change of stress on a fine one corrects for that, except in a magnetic or correlated insulator, or where a strain nearly closes r²SCAN's gap. The moduli are Hill's means at 0 K. The DFT code relaxes the crystal and each strained cell's atoms, and gives the stresses. Our own scripts combine them and fit the constants.", "caveats": ["Those differ slightly, which adds to the error of any difference between the runs, and can by itself fail a check."]}, "caution": "Some of these results are doubtful; see the notes after them.", "structure": {"cell": {"a": 5.112, "b": 3.288, "c": 5.595}, "sites": [["Co", "4c", -0.0074, 0.25, 0.2064], ["P", "4c", 0.1955, 0.25, 0.5806]], "relaxed_in": "B3LYP", "starting_structure": "a measured one from the Crystallography Open Database"}, "values": {"bulk_modulus_in_GPa": null, "shear_modulus_in_GPa": null, "Young's_modulus_in_GPa": null}, "notes_on_the_results": {"notes": ["There are no reliable elastic constants in B3LYP. A strained cell lies 1.0 meV per atom lower than it would if its stress were linear in the strain, so the stresses give no reliable elastic constants. That can happen where a strain lets an open shell's orbitals or spins settle into another state, or where the crystal is near an instability.", "A linear fit to the stresses all the same gives, in GPa, C₁₁ = 306, C₁₂ = 81.0, C₁₃ = 61.3, C₂₂ = 301, C₂₃ = 109, C₃₃ = 263, C₄₄ = 90.3, C₅₅ = 117, C₆₆ = 89.3 (atoms relaxed under strains of about 2%, x along a and y in the plane of a and b). Hill's mean of those gives a bulk modulus of 152 GPa and a shear modulus of 99.5 GPa. These numbers may be far off, and don't count as results."]}, "run_times": {"this_calculation": ["r²SCAN relaxation in a fixed cell for the elastic constants, 7 runs (8 atoms, 3,276 k-points, spin-polarised): from 4.3 min (5 steps) to 9.1 min (6 steps) on 16 vCPUs (AMD EPYC), summing to 40 min.", "B3LYP relaxation in a fixed cell for the elastic constants, 7 runs (8 atoms, 128 k-points, spin-polarised): from 3.0 min (4 steps) to 7.7 min (7 steps) on 16 vCPUs, summing to 41 min.", "r²SCAN single point for the elastic constants, 21 runs (8 atoms, spin-polarised): from 7 s (128 k-points) to 15 s (250 k-points) on 4 vCPUs (AMD EPYC), summing to 3.9 min.", "r²SCAN single point for the elastic constants, 10 runs (8 atoms, 3,276 k-points, spin-polarised): 37 s to 2.5 min each on 16 vCPUs, summing to 18 min.", "B3LYP single point for the elastic constants, 6 runs (8 atoms, 250 k-points, spin-polarised): 2.9 to 11 min each on 16 vCPUs, summing to 34 min.", "Together these used 36 vCPU-hours."]}}